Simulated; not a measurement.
{"formula": "Ti4Ga2CO", "space_group": "P-3m1", "property": "orbital make-up of the electronic states", "method": {"name": "r²SCAN, with Löwdin's projections of the states", "program": "our DFT code", "known_error": "In our tests on 61 crystals, our DFT code and VASP agreed within 0.05 eV on a centre and 1 point on a share nine times in ten, but another choice of orbitals often changes a share by 10 to 60% of itself, and typically moves a centre by 0.1 eV, or by 0.3 for an early metal's d and 0.7 for a metal's p."}, "notes": ["Our DFT code projects the states on free atoms' orbitals, made orthogonal by Löwdin's method, and our own script averages over energy, so counts and shares are approximate.", "A shell's centre is the mean energy of the middle 80% of its filled states, over all its element's atoms, and its marks are the means around their 10% and 90% points. Its count includes its share of the bonds, so a formally empty shell has one too.", "What a shell has below the lowest energy that is counted, as in the 2s bands of N, O and F, is left out, so its count can be short.", "Energies are from the Fermi level, and states are counted down to −12 eV, or −17 for Ga 4s. A shell may have gaps between its marks, so its centre is a mean and needn't be a level. Weight in a distant band can pull a mark far out, and the centre too.", "Densities of states are of both spins, and are converged to about 5%, except beside narrow peaks and in dips. Those at the Fermi level are averaged over about 0.1 eV, so beside a steep edge they take in its tail.", "The rest of the states lies in shells that aren't named, such as most elements' outer s, or in no orbital, as between the atoms. Most metals' empty p shells aren't projected on, so their neighbours' counts and shares take in part of that weight."], "structure": {"cell": {"a": 3.023, "c": 13.34}, "sites": [["Ti", "2d", "1/3", "2/3", 0.0866], ["Ti", "2d", "1/3", "2/3", 0.4095], ["Ga", "2d", "1/3", "2/3", 0.7493], ["C", "1a", 0, 0, 0], ["O", "1b", 0, 0, 0.5]], "relaxed_in": "r²SCAN", "starting_structure": "a calculated one, made by putting other elements into a structure from the Materials Project or the Crystallography Open Database and relaxing it with the learned potential PET-OMat"}, "values": {"filled_shells": {"Ti 3d": {"electrons_per_atom": 2.8, "centre_eV": -2.28, "lower_mark_eV": -7.0, "upper_mark_eV": -0.4}, "Ga 4s": {"electrons_per_atom": 1.2, "centre_eV": -6.24, "lower_mark_eV": -9.1, "upper_mark_eV": -2.8}, "Ga 4p": {"electrons_per_atom": 2.3, "centre_eV": -2.91, "lower_mark_eV": -7.4, "upper_mark_eV": -1.1}, "C 2p": {"electrons_per_atom": 3.3, "centre_eV": -3.53, "lower_mark_eV": -4.9, "upper_mark_eV": -2.4}, "O 2p": {"electrons_per_atom": 4.9, "centre_eV": -7.92, "lower_mark_eV": -8.8, "upper_mark_eV": -7.0}}, "states_at_the_fermi_level_per_eV_per_atom": 0.39, "mean_states_per_eV_per_atom_in_ranges_from_the_fermi_level": {"−1.5 to 0 eV": 0.49, "−0.3 to 0 eV": 0.4, "0 to 0.3 eV": 0.53, "0 to 1.5 eV": 0.69}, "shares_at_the_fermi_level_percent": {"Ti 3d": 85, "Ga 4p": 7, "O 2p": 3, "C 2p": 1, "Ga 4s": 1, "the rest": 3}, "states_at_the_fermi_level_per_eV_per_atom_of_its_element": {"Ti 3d": 0.66, "Ga 4s": 0.01, "Ga 4p": 0.11, "C 2p": 0.023, "O 2p": 0.09}}, "ground_state": {"method": "r²SCAN", "program": "our DFT code", "energy_above_hull_meV_per_atom": 62, "magnetic_order": "none"}, "notes_on_the_results": {"notes": ["Within 1.5 eV of the Fermi level the density of states, per eV and atom and averaged over about 0.1 eV, is highest (1.00) at the upper end of that range. Within 1.5 eV of the Fermi level it is lowest (0.38) at −0.05 eV."]}, "run_times": {"this_property": ["Our DFT code, r²SCAN single point with density of states (8 atoms, 507 k-points, 3,125-point k-mesh for the density of states): 8 s on 16 vCPUs (AMD EPYC)."]}}